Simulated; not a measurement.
{"formula": "TaVO4", "space_group": "P2/c", "property": "phonon spectrum", "method": {"name": "harmonic phonons by finite displacements in r²SCAN+U", "program": "The DFT code for the forces and phonopy 4.13 for the interpolation, with our own scripts for the force constants and sums", "known_error": "In our tests of r²SCAN on magnetic insulators, mostly with a U, the highest optical frequency at Γ, without any longitudinal shift, was typically 1% from the measured one and at worst 35% (17 crystals), and the entropy, which lacks the spins' part, up to 22% too low (4)."}, "notes": ["The force constants are from frozen waves at 8 distinct wavevectors, on a superlattice that is at least 9 Å across.", "The LO–TO splitting is from Born charges and ε∞ found by perturbation theory with PBEsol+U, on the crystal as relaxed in PBEsol+U, with a U of 2.4 eV on V, so the longitudinal modes and the highest frequency are less sure than the rest.", "On a superlattice under 10 Å across the displacements may be off by 5% or more, since it has few of the long waves on which they rest.", "The sums over the modes are given whether or not the crystal survives to each temperature, and leave out anharmonicity, thermal expansion and the spins' part.", "An instability between the calculated wavevectors could be missed, as could a weak one to a uniform strain.", "The Debye temperature is that of a Debye spectrum with the same mean frequency, and can lie far from the usual one, which rests on the sound waves.", "The dispersion's lines are in the reciprocal axes of the conventional cell, and run from Γ up to the wave that doubles the primitive cell. A point with * is interpolated, which is least sure for the lowest branches, and can make a real mode imaginary. At ζ = 0 the longitudinal modes have their shift for that direction. On a superlattice under 10 Å across, a low mode with * can be off by half or more, as one was in our test of HfVGe.", "Wavevectors q are in the reciprocal axes of the conventional cell.", "The values leave out spin–orbit coupling.", "The remaining notes are on the crystal's structure and ground state.", "In our tests on oxides, the gap in r²SCAN with a U missed measured ones by 0.5 eV on average, and was about as often too wide as too narrow.", "r²SCAN+U can choose the wrong magnetic order, or give one to a crystal that really has none."], "values": {"has_imaginary_modes": false, "highest_frequency_cm-1": 839, "optical_frequencies_at_gamma_cm-1": [116, 140, 160, 198, 223, 224, 250, 253, 254, 296, 308, 314, 316, 327, 358, 363, 375, 395, 414, 435, 436, 443, 479, 489, 508, 527, 595, 602, 616, 630, 648, 777, 828], "frequencies_at_zone_boundary_cm-1": {"q = (0, 1/2, 0)": [69, 76, 118, 126, 146, 175, 219, 233, 242, 251, 257, 264, 283, 316, 327, 330, 346, 347, 380, 391, 407, 412, 428, 433, 450, 468, 507, 528, 548, 600, 609, 650, 666, 683, 822, 839], "q = (1/2, 0, 1/2)": [86, 86, 127, 127, 185, 185, 191, 191, 252, 252, 276, 276, 287, 287, 322, 322, 332, 332, 353, 353, 418, 418, 454, 454, 467, 467, 494, 494, 538, 538, 598, 598, 734, 734, 806, 806], "q = (1/2, 1/2, 0)": [87, 88, 113, 123, 144, 185, 192, 240, 244, 248, 265, 267, 281, 283, 319, 323, 352, 353, 366, 393, 423, 424, 433, 440, 442, 458, 472, 530, 564, 598, 600, 610, 637, 759, 803, 817], "q = (0, 0, 1/2)": [88, 88, 123, 123, 148, 148, 220, 220, 228, 228, 264, 264, 288, 288, 324, 324, 333, 333, 395, 395, 399, 399, 439, 439, 473, 473, 520, 520, 576, 576, 600, 600, 716, 716, 801, 801], "q = (1/2, 0, 0)": [93, 98, 121, 138, 162, 195, 216, 226, 230, 242, 251, 259, 271, 275, 311, 330, 330, 344, 346, 386, 399, 436, 439, 464, 470, 477, 494, 517, 532, 564, 587, 617, 665, 788, 814, 816], "q = (0, 1/2, 1/2)": [95, 95, 148, 148, 183, 183, 221, 221, 232, 232, 263, 263, 295, 295, 323, 323, 358, 358, 376, 376, 401, 401, 434, 434, 493, 493, 507, 507, 537, 537, 612, 612, 718, 718, 812, 812], "q = (1/2, 1/2, 1/2)": [99, 99, 116, 116, 144, 144, 196, 196, 251, 251, 288, 288, 299, 299, 322, 322, 360, 360, 386, 386, 408, 408, 439, 439, 464, 464, 492, 492, 533, 533, 606, 606, 729, 729, 797, 797]}, "dispersion_cm-1": {"(ζ, 0, 0)": {"ζ = 0": [0, 0, 0, 116, 140, 160, 202, 223, 228, 253, 254, 265, 296, 308, 314, 316, 358, 358, 363, 378, 395, 414, 435, 443, 479, 489, 508, 516, 527, 602, 616, 630, 648, 777, 781, 828], "ζ = 1/4*": [66, 69, 109, 116, 133, 178, 209, 221, 235, 240, 265, 266, 278, 295, 310, 326, 339, 352, 358, 369, 404, 433, 435, 446, 485, 487, 504, 513, 521, 577, 603, 629, 655, 784, 794, 825], "ζ = 1/2": [93, 98, 121, 138, 162, 195, 216, 226, 230, 242, 251, 259, 271, 275, 311, 330, 330, 344, 346, 386, 399, 436, 439, 464, 470, 477, 494, 517, 532, 564, 587, 617, 665, 788, 814, 816]}, "(0, ζ, 0)": {"ζ = 0": [0, 0, 0, 116, 140, 160, 198, 223, 224, 250, 253, 266, 296, 308, 316, 327, 358, 361, 375, 388, 395, 414, 435, 436, 479, 489, 494, 508, 595, 602, 602, 616, 648, 688, 824, 828], "ζ = 1/4*": [45, 52, 96, 118, 141, 158, 215, 223, 239, 257, 260, 263, 281, 312, 319, 327, 353, 354, 380, 383, 407, 411, 432, 435, 465, 479, 500, 516, 571, 601, 602, 647, 649, 686, 823, 834], "ζ = 1/2": [69, 76, 118, 126, 146, 175, 219, 233, 242, 251, 257, 264, 283, 316, 327, 330, 346, 347, 380, 391, 407, 412, 428, 433, 450, 468, 507, 528, 548, 600, 609, 650, 666, 683, 822, 839]}, "(0, 0, ζ)": {"ζ = 0": [0, 0, 0, 116, 140, 160, 217, 223, 225, 252, 253, 254, 296, 308, 314, 316, 351, 358, 363, 395, 414, 421, 435, 443, 479, 483, 508, 527, 541, 602, 616, 630, 648, 725, 777, 828], "ζ = 1/4*": [53, 61, 102, 128, 139, 156, 205, 216, 223, 236, 252, 282, 296, 299, 314, 319, 340, 345, 379, 393, 409, 419, 429, 441, 475, 488, 509, 518, 552, 600, 605, 610, 683, 725, 785, 819], "ζ = 1/2": [88, 88, 123, 123, 148, 148, 220, 220, 228, 228, 264, 264, 288, 288, 324, 324, 333, 333, 395, 395, 399, 399, 439, 439, 473, 473, 520, 520, 576, 576, 600, 600, 716, 716, 801, 801]}}, "density_of_states": {"bin_width_cm-1": 50, "percent_of_modes": [0, 5, 7, 5, 10, 10, 11, 7, 10, 8, 6, 4, 5, 2, 2, 3, 4]}, "mean_frequency_cm-1": 386, "mean_frequency_by_element_cm-1": {"Ta": 175, "V": 287, "O": 463}, "debye_temperature_of_the_mean_frequency_K": 740, "widest_gap_cm-1": 0, "zero_point_energy_meV_per_atom": 71.7, "vibrational_free_energy_meV_per_atom": {"50 K": 72, "100 K": 71, "200 K": 63, "298 K": 49, "600 K": -29, "1000 K": -188}, "vibrational_entropy_J_per_K_mol_atoms": {"50 K": 0.8, "100 K": 3.5, "200 K": 10.5, "298 K": 17.1, "600 K": 31.8, "1000 K": 43.9}, "isochoric_heat_capacity_J_per_K_mol_atoms": {"50 K": 2.0, "100 K": 6.4, "200 K": 14.2, "298 K": 18.5, "600 K": 22.9, "1000 K": 24.2}, "isochoric_specific_heat_at_298_K_J_per_g_K": 0.375, "mean_on_site_force_constant_N_per_m": {"Ta": 493, "V": 280, "O": 231}, "rms_displacement_along_one_axis_at_298_K_Å": {"Ta": 0.056, "V": 0.059, "O": 0.071}, "rms_displacement_along_one_axis_at_0_K_Å": {"Ta": 0.027, "V": 0.037, "O": 0.052}, "rms_displacement_by_axis_at_298_K_Å": {"Ta": {"a": 0.058, "b": 0.055, "c": 0.054}, "V": {"a": 0.059, "b": 0.061, "c": 0.057}, "O": {"a": 0.072, "b": 0.071, "c": 0.069}}}, "structure": {"cell": {"a": 4.642, "b": 5.591, "c": 5.062, "beta": 91.29}, "sites": [["Ta", "2e", 0, 0.1758, 0.25], ["V", "2f", 0.5, 0.6532, 0.25], ["O", "4g", 0.224, 0.1158, 0.5813], ["O", "4g", 0.2688, 0.3832, 0.091]], "relaxed_in": "r²SCAN+U (U = 1 eV on V)", "starting_structure": "a calculated one from the Alexandria database"}, "ground_state": {"method": "r²SCAN+U", "program": "dft", "energy_above_hull_meV_per_atom": 0, "magnetic_order": "antiferromagnetic"}, "notes_on_the_results": {"notes": ["The optical frequencies at Γ are without the shift of the longitudinal modes, which takes none above the highest.", "The zone's boundary is listed only where a wave doubles the cell. The softest mode there has 80% of its kinetic energy on Ta and 12% on V, and moves the atoms mostly along a. Ta moves furthest.", "The spectrum has no gap wider than 6 cm⁻¹.", "The forces are those of its calculated antiferromagnetic order at 0 K."]}, "run_times": {"this_property": ["r²SCAN+U single point, 85 runs (spin-polarised): from 22 s (24 atoms, 96 k-points) to 3.6 min (48 atoms, 48 k-points) on 16 vCPUs (AMD EPYC), summing to 2.6 h.", "PBEsol+U single point, 4 runs (24 atoms, spin-polarised): from 12 s (24 k-points, light settings) to 28 s (36 k-points) on 4 vCPUs (AMD EPYC), summing to 80 s.", "PBEsol+U single point (24 atoms, 150 k-points, spin-polarised): 20 s on 16 vCPUs (AMD EPYC).", "PBEsol+U search for the lowest filling of the orbitals, 2 runs (24 atoms, 12 k-points, spin-polarised, light settings): 10 to 83 s each on 4 vCPUs (AMD EPYC).", "PBEsol+U relaxation (24 atoms, 36 k-points, spin-polarised, 7 steps): 20 s on 16 vCPUs (AMD EPYC).", "PBEsol+U single point with band energies, 2 runs (24 atoms, 150 k-points, spin-polarised): 20 s (bands at 30 k-points) and 28 s (bands at 90 k-points) on 16 vCPUs (AMD EPYC).", "PBEsol+U DFPT permittivity and Born charges with their ground state (24 atoms, 75 k-points, 144-point k-mesh for the field's response in a reduced basis, spin-polarised): 3.6 min on 16 vCPUs (AMD EPYC).", "phonopy, phonon spectrum and thermal properties from given force constants (12 atoms): 8 s on 4 vCPUs (Intel Xeon).", "phonopy, phonon density of states from given force constants (12 atoms): 4 s on 4 vCPUs (Intel Xeon).", "phonopy, phonon dispersion from given force constants (12 atoms): 1 s on 4 vCPUs (Intel Xeon).", "Together these used 43 vCPU-hours."]}}